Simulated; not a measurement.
{"formula": "Ag(AsF6)F", "space_group": "Imma", "property": "magnetic ordering temperature, exchange couplings and magnons", "method": {"name": "r²SCAN fit to collinear orders' energies, with a classical Monte Carlo", "program": "The DFT code and UppASD 6.0.2", "known_error": "Our tests had too few crystals with such spins to give its error."}, "notes": ["Those differ slightly, which adds to the error of any difference between the runs, and can by itself fail a check.", "These values belong to the calculated collinear order, which may well not be the real one, and another order would have others.", "The magnons are from linear spin-wave theory without anisotropy.", "The Curie–Weiss temperature is much rougher than an ordering temperature, and can have the wrong sign where couplings compete.", "A coupling's neighbours are the number of such pairs that an atom of its first site has, on average.", "With the same couplings, quantum spins S would have mean-field and Curie–Weiss temperatures (S + 1)/S times as large as these classical ones.", "The remaining notes are on the crystal's structure and ground state.", "r²SCAN can choose the wrong magnetic order, or give one to a crystal that really has none."], "caution": "Some of these results are doubtful; see the notes after them.", "values": {"neel_temperature_K": null, "mean_field_temperature_K": 353, "curie_weiss_temperature_K": -401, "model_keeps_the_order": true, "magnon_bandwidth_meV": 170, "fastest_magnon_speed_km_per_s": 96, "slowest_magnon_speed_km_per_s": 4.2, "mean_spins_with_what_they_induce_μB": {"Ag": 1.0}, "chief_couplings": [{"pair": "Ag–Ag", "distance_Å": 3.78, "neighbours": 2, "spins": "opposed", "J_meV": -48.7}, {"pair": "Ag–Ag", "distance_Å": 6.48, "neighbours": 4, "spins": "opposed", "J_meV": -0.02}, {"pair": "Ag–Ag", "distance_Å": 6.53, "neighbours": 2, "spins": "parallel", "J_meV": 0.01}, {"pair": "Ag–Ag", "distance_Å": 7.5, "neighbours": 4, "spins": "parallel", "J_meV": 0.01}, {"pair": "Ag–Ag", "distance_Å": 7.5, "neighbours": 4, "spins": "parallel", "J_meV": 0.0}, {"pair": "Ag–Ag", "distance_Å": 7.55, "neighbours": 2, "spins": "parallel", "J_meV": -3.1}, {"pair": "Ag–Ag", "distance_Å": 7.55, "neighbours": 4, "spins": "opposed", "J_meV": 0.0}]}, "structure": {"cell": {"a": 7.554, "b": 11.202, "c": 6.528}, "sites": [["Ag", "4c", 0.25, 0.25, 0.25], ["As", "4a", 0, 0, 0], ["F", "4e", 0, 0.25, 0.3576], ["F", "8h", 0, 0.0011, 0.262], ["F", "16j", 0.1646, 0.1112, 0.9983]], "relaxed_in": "r²SCAN", "starting_structure": "a guess, made by putting other elements into another crystal's structure, and relaxing or resizing it with learned potentials"}, "ground_state": {"method": "r²SCAN", "program": "dft", "energy_above_hull_meV_per_atom": 0, "magnetic_order": "antiferromagnetic"}, "notes_on_the_results": {"notes": ["The couplings are from the energies of collinear orders, with the relaxed crystal held. 15 runs were made, in cells of up to 36 atoms, of which 3 are left out, for moments that changed their sizes or directions. The k-meshes have 18 to 32 points.", "They are fitted to E = −Σ J e·e over pairs of unit vectors, so a positive J favours parallel spins. There are 7 couplings, out to 7.6 Å, which take in those of longer bonds. They have as many terms as there are energies, so nothing tests the fit. Divalent silver is like divalent copper, for which KCuF₃ came out over four times too warm, and it has hardly been tested here.", "All of one atom's couplings add up to: Ag +91.3 meV. In such a sum each counts as positive where it favours this order. In the model, parallel spins lie 98 meV per spin above this order, with the structure held.", "In the model this order is stable against every small turn, so no spiral, canting or other order lies lower.", "In a classical Monte Carlo (UppASD) it orders at 19 K, against 353 K in mean field. Its couplings of over a twentieth of the strongest join the spins only into chains. The Monte Carlo's figure then rests on what little holds the order together, and on the shape of the sample that was simulated, so it isn't given as a value. Whether and where the real crystal orders would also depend on quantum fluctuations and on the anisotropy, which is left out.", "The remaining notes are on the crystal's structure and ground state.", "Without a U, the gap in r²SCAN of a compound with moments on an open d shell can be several times too narrow."]}, "run_times": {"this_property": ["r²SCAN single point, 6 runs (spin-polarised): from 23 s (18 atoms, 32 k-points) to 49 s (36 atoms, 18 k-points) on 4 vCPUs (AMD EPYC), summing to 3.5 min.", "r²SCAN single point, 11 runs (36 atoms, spin-polarised): from 10 s to 19 s (both of those: 18 k-points) on 16 vCPUs (AMD EPYC), summing to 2.7 min.", "r²SCAN single point (36 atoms, 18 k-points, spin-polarised): 40 s on 16 vCPUs (AMD EPYC).", "UppASD, classical Heisenberg Monte Carlo temperature scan with the model's ground state and spin waves (2 spins and 22 couplings per cell, supercells of some thousands of spins): 20 s on 16 vCPUs (AMD EPYC).", "Together these used 74 vCPU-minutes."]}}